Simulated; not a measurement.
{"formula": "SrCa3Ni", "space_group": "Pm-3m", "property": "optical response and colour of a metal", "method": {"name": "r²SCAN", "program": "dft", "known_error": "In our tests on 21 metals, its reflectance near 633 nm missed the measured one by 4 percentage points in the median, but by 19 to 28 in copper, TiN and AuAl₂, and in an earlier test by 38 in VN."}, "notes": ["The spectrum is that of independent particles, without local fields or spin–orbit coupling. The free electrons' damping isn't calculated, but taken as 0.1 eV. The transitions between bands are smeared by 0.1 eV, and their lifetimes, which would smooth peaks and dips, are left out.", "A reflectance is a flat surface's at normal incidence, and the colour is that of its mirror reflection in daylight. They and ε are means over polarisations. The film is free-standing and has that mean ε, and the sunlight is AM1.5G. The sphere is far smaller than the wavelength, and a value for a range is a mean over photon energy. The dip is the lowest clear local minimum from 390 to 750 nm, and its place is only rough.", "These are the figures of the magnetic order that is given, and can change much with that order. The plasma energy and colour can be far off if the moments are false.", "The lowest plasmon is taken as the first energy at which ε₁ rises through zero with an ε₂ under 2, or under 5 if that zero is sharp. The strongest peak of energy loss can lie far higher.", "The remaining notes are on the crystal's structure and ground state.", "r²SCAN can give a metal moments that are too large, or that the real one lacks, and can choose the wrong order."], "values": {"unscreened_plasma_energy_of_free_electrons_eV": 3.18, "lowest_plasmon_eV": 4.93, "interband_onset_eV": null, "width_of_clear_window_above_plasmon_eV": 0.0, "reflectance_percent": {"450 nm": 60, "550 nm": 53, "633 nm": 61, "650 nm": 61}, "permittivity_at_633_nm": {"ε1": -6.7, "ε2": 9.0}, "dip_in_reflectance": {"wavelength_nm": 550, "reflectance_percent": 53}, "interband_ε2": {"0.5 eV": 36, "0.75 eV": 25, "1 eV": 24, "1.25 eV": 23, "1.5 eV": 17, "2 eV": 8.5, "3 eV": 2.9, "5 eV": 1.4}, "plasmonic_quality_−ε1/ε2_at_633_nm": 0.75, "colour_CIELAB": {"L*": 80, "a*": 4, "b*": -4, "C*": 5}, "sunlight_absorbed_by_an_opaque_piece_percent": 39, "daylight_through_a_10_nm_film_percent": 44, "absorption_of_a_small_sphere_in_water_um2_per_um3": {"400 to 700 nm": 46, "700 to 1350 nm": 7.2}, "mean_interband_ε2_from_800_to_2500_nm": 24}, "structure": {"cell": {"a": 5.659}, "sites": [["Sr", "1a", 0, 0, 0], ["Ca", "3c", 0, 0.5, 0.5], ["Ni", "1b", 0.5, 0.5, 0.5]], "relaxed_in": "r²SCAN", "starting_structure": "a calculated one from the Alexandria database"}, "ground_state": {"method": "r²SCAN", "program": "dft", "energy_above_hull_meV_per_atom": 46, "magnetic_order": "ferromagnetic"}, "notes_on_the_results": {"notes": ["With the transitions between bands, the lowest plasmon lies at 4.93 eV, where the mean ε₁ rises through zero and ε₂, with the free electrons' part, is 1.4.", "Up to 8 eV, the mean ε₂ of the transitions between bands has local peaks of 4.0 at 3.4 eV and 2.9 at 6.2 eV. It is already over 1 at 0.3 eV, the lowest energy that is looked at, so no onset is given. It is over 1 at the plasmon, so no clear window, in which it would stay under 1, opens there.", "Between 0.5 and 5 eV, a small sphere of it in water absorbs with its most prominent peak at 3.80 eV, where its cross-section for each volume is 169 μm² per μm³ and ε is −2.6 + 2.0i. The sphere's plasmon needs ε₁ near −3.5 and a small ε₂."]}, "run_times": {"this_property": ["r²SCAN single point with independent-particle optics (5 atoms, 500 k-points, 104 bands, k·p interpolation between the k-points, spin-polarised): 98 s on 4 vCPUs (Intel Xeon)."]}}